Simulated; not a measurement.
{"formula": "Rb3SrHg2F9", "space_group": "P-3m1", "property": "spin–orbit splittings at the band edges", "method": {"name": "r²SCAN with spin–orbit coupling", "program": "dft", "known_error": "In our tests on 11 semiconductors with no atom heavier than tellurium, r²SCAN's split-off energies were typically 5% under the measured ones (in Carrier and Wei, arXiv:cond-mat/0403409), while its gaps are usually too narrow, and its spin splittings have had only one test against measurement (Sakano et al., arXiv:1205.3005)."}, "notes": ["The bands, and so the gap, were made self-consistent with spin–orbit coupling, with no atom moved.", "The crystal has an inversion, which with time reversal keeps every level twofold, so no band's spins are split.", "The remaining notes are on the crystal's structure and ground state.", "The gap of a halide in r²SCAN is typically 25 to 35% too narrow, by our tests.", "With spin–orbit coupling a gap in r²SCAN is usually too narrow, so it needn't be nearer the real one than the gap without."], "values": {"r²SCAN_gap_without_the_coupling_eV": 2.68, "r²SCAN_gap_with_the_coupling_eV": 2.56, "valence_top_at": "Γ", "conduction_bottom_at": "Γ", "valence_spin_splitting_meV": 0, "valence_spin_splitting_coefficient_α_eV_Å": 0, "conduction_spin_splitting_meV": 0, "conduction_spin_splitting_coefficient_α_eV_Å": 0}, "structure": {"cell": {"a": 6.454, "c": 8.141}, "sites": [["Rb", "1a", 0, 0, 0], ["Rb", "2d", "1/3", "2/3", 0.2865], ["Sr", "1b", 0, 0, 0.5], ["Hg", "2d", "1/3", "2/3", 0.8325], ["F", "3e", 0.5, 0, 0], ["F", "6i", 0.1637, 0.8363, 0.6823]], "relaxed_in": "r²SCAN", "starting_structure": "a calculated one from the Alexandria database"}, "ground_state": {"method": "r²SCAN", "program": "dft", "energy_above_hull_meV_per_atom": 36, "magnetic_order": "none"}, "notes_on_the_results": {"notes": ["Without the coupling, neither edge is a threefold level that lies clear of the other bands, so no split-off energy is given."]}, "run_times": {"this_property": ["r²SCAN+SOC single point with band energies (15 atoms, 36 k-points, with a search for the band edges over many further k-points): 13 s on 16 vCPUs (Intel Xeon)."]}}